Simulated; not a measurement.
{"formula": "Cs2GaTiCl6", "space_group": "Immm", "property": "magnetic ground state among collinear orders", "method": {"name": "r²SCAN+U+rVV10 (U = 1.4 eV on Ti)", "program": "dft", "known_error": "On oxides and halides with a U in our tests, it told rightly whether a magnet has a net moment or is an antiferromagnet in 158 of 184, missed measured ordered moments by 0.3 μB on average, and gave an order to 10 of 11 that really have none. Its competing phases and elements may have used any of our builds. Put on one zero, their energies agreed within 0.13 meV per atom in nine of ten, but about one magnetic run in fifty ended in another state."}, "notes": ["The moments are spins alone, and a site's is that within a sphere whose radius is about 0.4 of its atom's shortest bond.", "In our tests on five chlorides and bromides, the gap in r²SCAN with a U was up to 1.5 eV too narrow.", "A U can give moments to a compound with one d electron that really has none, as it does the metal SrVO₃, and VO₂, whose ions really pair.", "With a U, an order of the d orbitals can distort a crystal far more than it really does."], "caution": "Some of these results are doubtful; see the notes after them.", "structure": {"cell": {"a": 7.419, "b": 7.472, "c": 10.568}, "sites": [["Cs", "4i", 0, 0, 0.2509], ["Ga", "2b", 0, 0.5, 0.5], ["Ti", "2d", 0.5, 0, 0.5], ["Cl", "4j", 0.5, 0, 0.2677], ["Cl", "8n", 0.2296, 0.2682, 0]], "relaxed_in": "r²SCAN+U+rVV10 (U = 1.4 eV on Ti)", "starting_structure": "a calculated one from the Alexandria database"}, "values": {"magnetic_order": "antiferromagnetic", "kind_of_order_is_decided_in_this_method": true, "net_moment_μB_per_formula_unit": 0.0, "site_moments_μB": {"Ti": [0.84, -0.84]}, "list_of_orders": [{"order": "the ground state's order (spins opposed in all of the Ti–Ti pairs at 7.42 Å and 2/5 at 7.46 Å)", "energy_meV_per_magnetic_atom": -0.7}, {"order": "spins opposed in none of the Ti–Ti pairs at 7.42 Å and 3/5 at 7.46 Å", "energy_meV_per_magnetic_atom": -0.7}, {"order": "spins opposed in all of the Ti–Ti pairs at 7.42 Å and 3/5 at 7.46 Å", "energy_meV_per_magnetic_atom": -0.3}, {"order": "spins opposed in none of the Ti–Ti pairs at 7.42 Å and 4/5 at 7.46 Å", "energy_meV_per_magnetic_atom": -0.1}, {"order": "parallel spins", "energy_meV_per_magnetic_atom": 0}]}, "ground_state": {"method": "r²SCAN+U+rVV10", "program": "dft", "energy_above_hull_meV_per_atom": 57}, "notes_on_the_results": {"notes": ["By their coarse meshes of k-points, the list's energies can be several meV off.", "The crystal's structure is within 0.1 Å of space group Fm-3m.", "The crystal's relaxation began in space group Fm-3m with 10 atoms in the primitive cell, and didn't keep that symmetry.", "Spins are opposed in all of the Ti–Ti pairs at 7.42 Å and in 2/5 at 7.46 Å. The spins form alternating (1 0 −1) layers, 6.1 Å apart. In the usual cubic axes of the undistorted crystal, they are (111) layers. With its spins parallel, the net moment is 1.00 μB per formula unit, which counts the spin outside the spheres too. The spins lie 7.4 Å or more apart and hardly couple, so they would be paramagnetic at all but the lowest temperatures.", "This is the lowest state found from six collinear starts. The list's distances and energies, per Ti, are from rougher runs with fewer k-points, on the structure relaxed from parallel spins. With the full k-points, and relaxed only where that promised a gain, this state lies 0.5 meV per Ti below parallel spins. Relaxing this order promised next to no gain, so its structure is the one to which the parallel start relaxed. The list leaves out the state without moments, which lies at +927.", "The electrons with a U may settle in several states, and this is the lowest that a search found in this cell. The orbitals with a U have less symmetry than the starting structure, and the atoms were free to follow. A run that starts from free atoms' orbitals, with high parallel spins, ends instead in a metal. That lies 61 meV per atom above the lowest state that a search of the orbitals finds, with both on a starting guess that a learned potential had relaxed and DFT hadn't."]}}